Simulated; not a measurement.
{"subject": "Diffusion of Ag along the coincidence interface of Rh(111) with Si-terminated 3C-SiC(111)", "series": ["Solutes and the host's own atoms diffusing along the coincidence interface of Rh(111) with Si-terminated 3C-SiC(111), in which the moving element changes", "Diffusion of Ag along interfaces of Rh (fcc), in which the liner or cap changes"], "method": "Plane-wave PAW r²SCAN, at a cutoff of 450 eV, with no spin–orbit coupling, zero-point energy, tunnelling or entropy. The periodic cell has 156 sites and one defect, 9.3 Å from its images. Its size is fixed, as are the atoms at its second interface, 15.2 Å away through the Rh and 10.2 Å on the other side. The perfect crystal's cell has 108 sites, and meshes that are about as dense. A learned potential proposed the defect's forms and the hops between them, some of several atoms at once, from 4.5 Å into the Rh, where heights are negative, to 1.0 Å beyond the interface. The guest wasn't tried on the sites of the SiC or inside that, where it may lie lower. An optimiser of ours then relaxed on r²SCAN's forces the forms that might be lowest, and the forms and saddles of the lowest routes, aiming at 0.03 eV/Å, on 6 k-points and with a Gaussian smearing of 0.25 eV. Those runs had no spin. Hops in which atoms pass from site to site in a ring round the cell were left out. Each relaxed hop was traced from end to end, in steps that move no atom by more than about 1 Å, so a short one may have no points but its ends and its top. No frequencies were calculated. Each energy is a single point on 33 k-points, with a search for lower electronic states, extrapolated from a smearing of 0.15 eV. There the program solves a few k-points and interpolates to the rest, and the search's trials take a coarser mesh. The other methods are such single points on r²SCAN's deciding structures, on 33 k-points, scaled to their own volume of Rh: PBEsol (390 eV, lengths × 0.9943) and RPBE (390 eV, lengths × 1.0142). Lengths, charges and moments are r²SCAN's. A route is a chain of hops that carries Ag on without end, at least partly along the named direction, and its migration barrier is its highest point over that defect's lowest form. A guest and its vacancy or extra atom travel together, within about half the cell's width, so routes on which they part are left out. Each activation energy counts from the lowest state in its own cell, so where the interface binds the mover it can have a higher one than the crystal and still carry more. An activation energy adds the cost of forming that defect from the lowest state of Ag in the same cell, with the host's atoms taken from or given to the perfect crystal.", "known_errors": "In random cases without a gap, a second search, twice as hard and on another potential, changed the easiest direction's value by 0.03 eV on average (2% of the mean value), and by over 0.1 eV in 4 of 32, and the other direction's by 0.02 eV on average (1% of the mean value), and by over 0.1 eV in 3 of 32. In tests, mostly of metals' grain boundaries, a new search in a cell of about twice the area changed the easiest direction's value by 0.15 eV on average (8% of the mean value), and by over 0.1 eV in 7 of 12, and the other direction's by 0.13 eV on average (6% of the mean value), and by over 0.1 eV in 3 of 11. One ordered boundary or interface at 0 K isn't a real one, which is more disordered and has many routes.", "lab_check": "This sort missed its lab check, of activation energies along wires' interfaces. Differences between liners or caps were off by 0.39 eV, or 128% of their measured size. Real liners and caps are often amorphous, and ours are crystals.", "clean_interface": {"method": "r²SCAN", "surface_cells_of_wire_and_partner": [4, 3], "angle_between_their_shortest_lattice_vectors_deg": 30.0, "wire_strain_percent": 0, "partner_principal_strains_percent": [0.7, 0.7], "wire_thickness_A": 15.2, "partner_thickness_A": 10.2, "wire_atoms_in_a_full_layer": 12, "wire_atoms_added_at_the_interface": 0, "wires_outer_layers": [{"atoms": 12, "spacing_from_the_partners_first_layer_A": 2.18}], "pairs_across_the_interface": {"Rh-C": {"shortest_A": 2.6, "within_2.62_A": {"pairs_per_nm2": 4.0, "mean_A": 2.6}}, "Rh-Si": {"shortest_A": 2.37, "within_3.04_A": {"pairs_per_nm2": 24.0, "mean_A": 2.56}}}, "work_of_separation_J_m2": 4.39, "work_of_parting_one_layer_within_the_wire_J_m2": 3.78, "found_by": "learned potentials' searches over translations and the number of the wire's atoms, with the lowest forms relaxed in r²SCAN. The orientation and termination were chosen, and the interface was kept sharp."}, "in_the_perfect_crystal": [{"defect": "Ag on a site", "searched": {"PET-MAD": {"starts": 5, "forms": 1}, "r²SCAN": {"forms": 1}}, "forms": [{"form": "A", "Ag": {"neighbours_A": {"Rh": [2.73, 2.73, 2.73, 2.73, 2.73, 2.73, 2.73, 2.73, 2.73, 2.73, 2.73, 2.73]}, "next_atom_beyond_those_A": 3.79, "Voronoi_volume_A3": 14.4, "from_the_nearest_Rh_site_A": 0.0, "Bader_charge_e": 0.06}, "over_the_lowest_form_eV": {"r²SCAN": 0.0}}], "lowest_form_over_the_lowest_state_of_Ag_here_eV": {"r²SCAN": 0.0, "PBEsol": 0.0, "RPBE": 0.0}}, {"defect": "Ag in place of Rh, with one Rh vacancy", "searched": {"PET-MAD": {"starts": 20, "forms": 5, "paths": 14}, "r²SCAN": {"forms": 4, "paths": 2, "further_tops_looked_at": 2}}, "forms": [{"form": "A", "Ag": {"neighbours_A": {"Rh": [2.68, 2.68, 2.68, 2.68, 2.72, 2.72, 2.77, 2.77, 2.77, 2.77, 2.83]}, "next_atom_beyond_those_A": 3.67, "Voronoi_volume_A3": 15.7, "from_the_nearest_Rh_site_A": 0.12, "Bader_charge_e": 0.06}, "emptiest_Rh_site_before_it_was_emptied": {"neighbours_A": {"Rh": [2.69, 2.69, 2.69, 2.69, 2.69, 2.69, 2.69, 2.69, 2.69, 2.69, 2.69, 2.69]}, "next_atom_beyond_those_A": 3.8, "Voronoi_volume_A3": 13.7}, "nearest_atom_to_that_site_now_A": 2.57, "Ag_to_that_A": 2.57, "over_the_lowest_form_eV": {"r²SCAN": 0.0}}, {"form": "B", "Ag": {"neighbours_A": {"Rh": [2.72, 2.72, 2.72, 2.73, 2.73, 2.73, 2.73, 2.73, 2.74, 2.74, 2.74, 2.74]}, "next_atom_beyond_those_A": 3.78, "Voronoi_volume_A3": 14.4, "from_the_nearest_Rh_site_A": 0.01, "Bader_charge_e": 0.06}, "emptiest_Rh_site_before_it_was_emptied": {"neighbours_A": {"Rh": [2.69, 2.69, 2.69, 2.69, 2.69, 2.69, 2.69, 2.69, 2.69, 2.69, 2.69, 2.69]}, "next_atom_beyond_those_A": 3.8, "Voronoi_volume_A3": 13.7}, "nearest_atom_to_that_site_now_A": 2.61, "Ag_to_that_A": 4.64, "over_the_lowest_form_eV": {"r²SCAN": 0.13}}], "lowest_form_over_the_lowest_state_of_Ag_here_eV": {"r²SCAN": 1.62, "PBEsol": 1.85, "RPBE": 1.5}, "main_hops": [{"hop": 1, "between_forms": ["A", "A"], "atoms_that_move_A": [["Ag", 2.45]], "Ag_at_the_top": {"neighbours_A": {"Rh": [2.51, 2.51, 2.51, 2.51, 2.96, 2.96, 2.96, 2.96]}, "next_atom_beyond_those_A": 3.52, "Voronoi_volume_A3": 17.8, "Bader_charge_e": 0.12}, "top_over_its_two_ends_eV": {"r²SCAN": [1.04, 1.04]}, "top_over_the_lowest_form_eV": {"r²SCAN": 1.04}}, {"hop": 2, "between_forms": ["A", "B"], "atoms_that_move_A": [["Rh", 2.57]], "Rh_at_the_top": {"neighbours_A": {"Rh": [2.45, 2.46, 2.46, 2.47, 2.88, 2.92, 2.92, 2.92]}, "next_atom_beyond_those_A": 3.43, "Voronoi_volume_A3": 17.2, "Bader_charge_e": 0.07}, "top_over_its_two_ends_eV": {"r²SCAN": [1.83, 1.7]}, "top_over_the_lowest_form_eV": {"r²SCAN": 1.83}}], "lowest_route_in_any_direction": {"hops_in_a_repeat": 7, "repeat_A": 2.69, "highest_hop": 2, "migration_barrier_eV": {"r²SCAN": 1.83, "PBEsol": 1.98, "RPBE": 1.7}}}, {"defect": "Ag as an interstitial, or on a site beside an interstitial Rh atom", "not_calculated": "The learned potential put this defect's forms, and any routes that it found, over 1 eV above another's."}], "at_the_interface": [{"defect": "Ag on a site", "searched": {"PET-MAD": {"starts": 20, "forms": 4}, "r²SCAN": {"forms": 4}}, "forms": [{"form": "A", "Ag": {"height_A": -1.02, "neighbours_A": {"Rh": [2.69, 2.69, 2.69, 2.74, 2.74, 2.74, 2.79, 2.8, 2.8], "C": [2.71], "Si": [2.82, 2.82, 2.83]}, "next_atom_beyond_those_A": 3.86, "Voronoi_volume_A3": 14.6, "from_the_nearest_Rh_site_A": 0.06, "Bader_charge_e": 0.06}, "over_the_lowest_form_eV": {"r²SCAN": 0.0}}], "lowest_form_over_the_lowest_state_of_Ag_here_eV": {"r²SCAN": 0.0, "PBEsol": 0.0, "RPBE": 0.0}}, {"defect": "Ag in place of Rh, with one Rh vacancy", "searched": {"PET-MAD": {"starts": 96, "forms": 64, "paths": 260}, "r²SCAN": {"forms": 34, "paths": 22, "further_tops_looked_at": 46}}, "forms": [{"form": "A", "Ag": {"height_A": -1.06, "neighbours_A": {"Si": [2.48, 3.09, 3.1], "Rh": [2.66, 2.67, 2.71, 2.76, 2.79, 2.79, 2.8, 2.8], "C": [3.23, 3.23]}, "next_atom_beyond_those_A": 3.68, "Voronoi_volume_A3": 16.3, "from_the_nearest_Rh_site_A": 0.2, "Bader_charge_e": -0.06}, "emptiest_Rh_site_before_it_was_emptied": {"height_A": -0.96, "neighbours_A": {"C": [2.6], "Rh": [2.67, 2.67, 2.67, 2.71, 2.71, 2.71, 2.79, 2.79, 2.79], "Si": [2.76, 2.76, 2.76]}, "next_atom_beyond_those_A": 3.9, "Voronoi_volume_A3": 14.1}, "nearest_atom_to_that_site_now_A": 2.53, "Ag_to_that_A": 2.53, "over_the_lowest_form_eV": {"r²SCAN": 0.0}}, {"form": "B", "Ag": {"height_A": -1.1, "neighbours_A": {"Si": [2.43], "Rh": [2.69, 2.69, 2.69, 2.71, 2.75, 2.76, 2.78, 2.79]}, "next_atom_beyond_those_A": 3.22, "Voronoi_volume_A3": 16.2, "from_the_nearest_Rh_site_A": 0.04, "Bader_charge_e": -0.09}, "emptiest_Rh_site_before_it_was_emptied": {"height_A": -1.13, "neighbours_A": {"Si": [2.37], "Rh": [2.65, 2.67, 2.68, 2.68, 2.68, 2.69, 2.69, 2.69, 2.71]}, "next_atom_beyond_those_A": 3.26, "Voronoi_volume_A3": 14.1}, "nearest_atom_to_that_site_now_A": 2.38, "Ag_to_that_A": 2.7, "over_the_lowest_form_eV": {"r²SCAN": 0.16}}, {"form": "C", "Ag": {"height_A": -1.08, "neighbours_A": {"Si": [2.45, 3.08], "Rh": [2.65, 2.67, 2.71, 2.72, 2.72, 2.76, 2.8, 2.86], "C": [3.11]}, "next_atom_beyond_those_A": 3.27, "Voronoi_volume_A3": 15.9, "from_the_nearest_Rh_site_A": 0.19, "Bader_charge_e": -0.08}, "emptiest_Rh_site_before_it_was_emptied": {"height_A": -1.13, "neighbours_A": {"Si": [2.37], "Rh": [2.65, 2.67, 2.68, 2.68, 2.68, 2.69, 2.69, 2.69, 2.71]}, "next_atom_beyond_those_A": 3.26, "Voronoi_volume_A3": 14.1}, "nearest_atom_to_that_site_now_A": 2.4, "Ag_to_that_A": 2.51, "over_the_lowest_form_eV": {"r²SCAN": 0.21}}, {"form": "D", "Ag": {"height_A": -1.08, "neighbours_A": {"Si": [2.47, 3.13, 3.16], "Rh": [2.68, 2.71, 2.71, 2.72, 2.72, 2.75, 2.75, 2.76, 2.79], "C": [3.22, 3.25]}, "next_atom_beyond_those_A": 3.73, "Voronoi_volume_A3": 14.8, "from_the_nearest_Rh_site_A": 0.14, "Bader_charge_e": -0.08}, "emptiest_Rh_site_before_it_was_emptied": {"height_A": -3.29, "neighbours_A": {"Rh": [2.65, 2.66, 2.66, 2.68, 2.68, 2.69, 2.69, 2.69, 2.7, 2.71, 2.71, 2.79]}, "next_atom_beyond_those_A": 3.77, "Voronoi_volume_A3": 13.8}, "nearest_atom_to_that_site_now_A": 2.52, "Ag_to_that_A": 4.75, "over_the_lowest_form_eV": {"r²SCAN": 0.28}}, {"form": "E", "Ag": {"height_A": -1.07, "neighbours_A": {"Si": [2.43, 3.19, 3.22], "Rh": [2.73, 2.73, 2.73, 2.73, 2.73, 2.75, 2.76, 2.76, 2.78], "C": [3.22, 3.27]}, "next_atom_beyond_those_A": 3.8, "Voronoi_volume_A3": 15.0, "from_the_nearest_Rh_site_A": 0.08, "Bader_charge_e": -0.12}, "emptiest_Rh_site_before_it_was_emptied": {"height_A": -1.13, "neighbours_A": {"Si": [2.37], "Rh": [2.65, 2.67, 2.68, 2.68, 2.68, 2.69, 2.69, 2.69, 2.71]}, "next_atom_beyond_those_A": 3.26, "Voronoi_volume_A3": 14.1}, "nearest_atom_to_that_site_now_A": 2.4, "Ag_to_that_A": 4.61, "over_the_lowest_form_eV": {"r²SCAN": 0.39}}], "lowest_form_over_the_lowest_state_of_Ag_here_eV": {"r²SCAN": 1.41, "PBEsol": 1.56, "RPBE": 1.31}, "main_hops": [{"hop": 1, "between_forms": ["B", "C"], "atoms_that_move_A": [["Ag", 2.52]], "Ag_at_the_top": {"height_A": -1.0, "neighbours_A": {"Si": [2.46, 2.94], "Rh": [2.49, 2.55, 2.56, 2.96, 3.01], "C": [2.81]}, "next_atom_beyond_those_A": 3.16, "Voronoi_volume_A3": 18.0, "Bader_charge_e": -0.01}, "top_over_its_two_ends_eV": {"r²SCAN": [0.95, 0.9]}, "top_over_the_lowest_form_eV": {"r²SCAN": 1.11}}, {"hop": 2, "between_forms": ["one that isn't listed", "one that isn't listed"], "atoms_that_move_A": [["Rh", 2.39]], "Rh_at_the_top": {"height_A": -2.14, "neighbours_A": {"Rh": [2.45, 2.47, 2.51, 2.53, 2.71, 2.82]}, "next_atom_beyond_those_A": 3.08, "Voronoi_volume_A3": 17.3, "Bader_charge_e": -0.0}, "top_over_the_lowest_form_eV": {"r²SCAN": 1.54}}, {"hop": 3, "between_forms": ["one that isn't listed", "one that isn't listed"], "atoms_that_move_A": [["Rh", 2.65]], "Rh_at_the_top": {"height_A": -0.71, "neighbours_A": {"Si": [2.25, 2.75, 2.82], "C": [2.42], "Rh": [2.47, 2.61, 2.68]}, "next_atom_beyond_those_A": 3.01, "Voronoi_volume_A3": 16.6, "Bader_charge_e": -0.37}, "top_over_the_lowest_form_eV": {"r²SCAN": 1.6}}, {"hop": 4, "between_forms": ["one that isn't listed", "one that isn't listed"], "atoms_that_move_A": [["Rh", 2.73]], "Rh_at_the_top": {"height_A": -0.72, "neighbours_A": {"Si": [2.26, 2.66, 2.9], "C": [2.46], "Rh": [2.47, 2.53, 2.62]}, "next_atom_beyond_those_A": 3.05, "Voronoi_volume_A3": 16.6, "Bader_charge_e": -0.4}, "top_over_the_lowest_form_eV": {"r²SCAN": 1.62}}, {"hop": 5, "between_forms": ["E", "D"], "atoms_that_move_A": [["Rh", 2.42]], "Rh_at_the_top": {"height_A": -2.14, "neighbours_A": {"Rh": [2.46, 2.47, 2.54, 2.55, 2.71, 2.74]}, "next_atom_beyond_those_A": 3.03, "Voronoi_volume_A3": 17.3, "Bader_charge_e": -0.0}, "top_over_its_two_ends_eV": {"r²SCAN": [1.24, 1.35]}, "top_over_the_lowest_form_eV": {"r²SCAN": 1.63}}], "lowest_route_along_[-101]": {"hops_in_a_repeat": 20, "repeat_A": {"[-101]": 2.69, "[1-21]": 4.66}, "highest_hop": 5, "migration_barrier_eV": {"r²SCAN": 1.63, "PBEsol": 1.73, "RPBE": 1.55}}, "lowest_route_along_[1-21]": {"hops_in_a_repeat": 20, "repeat_A": {"[-101]": 2.69, "[1-21]": 4.66}, "highest_hop": 5, "migration_barrier_eV": {"r²SCAN": 1.63, "PBEsol": 1.73, "RPBE": 1.55}}}, {"defect": "Ag as an interstitial, or on a site beside an interstitial Rh atom", "not_calculated": "The learned potential put this defect's forms, and any routes that it found, over 1 eV above another's."}], "result": {"in the perfect crystal": {"carried_in_r²SCAN_by": "Ag in place of Rh, with one Rh vacancy", "activation_energy_eV": {"r²SCAN": 3.45, "PBEsol": 3.82, "RPBE": 3.2}}, "along [-101]": {"carried_in_r²SCAN_by": "Ag in place of Rh, with one Rh vacancy", "activation_energy_eV": {"r²SCAN": 3.04, "PBEsol": 3.29, "RPBE": 2.87}}, "along [1-21]": {"carried_in_r²SCAN_by": "Ag in place of Rh, with one Rh vacancy", "activation_energy_eV": {"r²SCAN": 3.04, "PBEsol": 3.29, "RPBE": 2.87}}, "segregation_energy_eV_negative_if_bound": {"r²SCAN": -0.37, "PBEsol": -0.35, "RPBE": -0.36}, "easiest_top_over_the_lowest_state_in_the_perfect_crystal_eV": {"r²SCAN": 2.67, "PBEsol": 2.95, "RPBE": 2.5}, "easiest_direction_less_the_perfect_crystal_eV": {"r²SCAN": -0.42, "PBEsol": -0.53, "RPBE": -0.34}, "agreement": "The methods agree on the sign. In r²SCAN, PBEsol and RPBE the activation energy is lower along the interface. They span 0.19 eV, or 36% of the largest.", "with_the_segregation_energy_counted": {"about": "That difference plus the segregation energy is the change in the activation energy of the flux of Ag, while it's dilute and in equilibrium with the perfect crystal. A strongly bound one soon fills its sites, and then gains less.", "easiest_direction_less_the_perfect_crystal_eV": {"r²SCAN": -0.78, "PBEsol": -0.88, "RPBE": -0.7}, "agreement": "The methods agree on the sign. In r²SCAN, PBEsol and RPBE that flux has a lower activation energy along the interface. They span 0.18 eV, or 20% of the largest."}, "log10_rates": {"about": "The common logarithm of (kT/h) exp(−E/kT), per second, with that activation energy as E. The prefactor is assumed, and entropies and correlation are left out, so it may be off by a few powers of ten.", "at_100_C": {"easiest direction": {"r²SCAN": -28.2, "PBEsol": -31.5, "RPBE": -25.9, "spread": 5.6}, "perfect crystal": {"r²SCAN": -33.7, "PBEsol": -38.7, "RPBE": -30.3, "spread": 8.4}}, "at_400_C": {"easiest direction": {"r²SCAN": -9.6, "PBEsol": -11.5, "RPBE": -8.3, "spread": 3.2}, "perfect crystal": {"r²SCAN": -12.7, "PBEsol": -15.5, "RPBE": -10.8, "spread": 4.7}}}}, "structures": {"of": "Ag in place of Rh, with one Rh vacancy, at the interface, relaxed in r²SCAN", "cell_A": [[8.0618, 4.6545, 0.0], [-8.0618, 4.6545, 0.0], [0.0, 0.0, 25.4217]], "interface_at_z_A": 12.71, "symbols": "Si Si Si C C C Si Si Si C C C Si Si Si C C C Rh Rh Rh Rh Rh Rh Rh Rh Rh Rh Rh Rh Si Si Si C C C Si Si Si C C C Si Si Si C C C Si Si Si C C C Si Si Si C C C Si Si Si C C C Si Si Si C C C Si Si Si C C C Si Si Si C C C Rh Rh Rh Rh Rh Rh Rh Rh Rh Rh Rh Rh Rh Rh Rh Rh Rh Rh Rh Rh Rh Rh Rh Rh Rh Rh Rh Rh Rh Rh Rh Rh Rh Rh Rh Rh Rh Rh Rh Rh Rh Rh Rh Rh Rh Rh Rh Rh Rh Rh Rh Rh Rh Rh Rh Rh Rh Rh Rh Rh Rh Rh Rh Rh Rh Rh Rh Rh Rh Rh Ag", "lowest_form_A": [[2.69, 1.55, 21.38], [2.68, 4.65, 21.38], [-0.0, 3.11, 21.38], [3.58, 3.1, 22.02], [0.89, 1.55, 22.0], [0.89, 4.65, 21.87], [-0.0, 6.2, 21.38], [-0.01, 9.3, 21.38], [-2.69, 7.76, 21.38], [0.89, 7.76, 22.02], [-1.8, 6.2, 22.0], [-1.8, 9.31, 21.87], [5.37, 6.2, 21.38], [5.37, 9.3, 21.38], [2.68, 7.76, 21.38], [6.27, 7.76, 22.02], [3.58, 6.2, 22.0], [3.58, 9.31, 21.87], [0.89, 4.65, 23.93], [2.23, 2.31, 23.86], [-0.44, 2.33, 23.86], [0.88, 0.01, 23.86], [-1.8, 9.31, 23.93], [-0.46, 6.97, 23.86], [-3.12, 6.98, 23.86], [-1.8, 4.66, 23.86], [3.58, 9.31, 23.93], [4.92, 6.97, 23.86], [2.25, 6.98, 23.86], [3.57, 4.66, 23.86], [2.7, 1.53, 13.88], [-2.61, 4.64, 13.81], [-0.02, 3.06, 13.78], [3.58, 3.08, 14.49], [0.91, 1.54, 14.48], [0.9, 4.64, 14.35], [0.9, 4.64, 16.3], [3.58, 3.09, 16.36], [0.9, 1.54, 16.36], [4.48, 1.53, 16.96], [-0.88, 4.64, 16.97], [1.79, 3.1, 16.96], [1.79, 3.1, 18.86], [4.47, 1.54, 18.86], [-0.89, 4.65, 18.86], [-2.67, 4.65, 19.48], [-0.01, 3.08, 19.47], [2.68, 1.56, 19.47], [-0.02, 6.22, 13.78], [-5.33, 9.3, 13.78], [-2.7, 7.69, 13.8], [0.9, 7.74, 14.5], [-1.78, 6.19, 14.5], [-1.78, 9.29, 14.35], [-1.79, 9.3, 16.31], [0.9, 7.74, 16.36], [-1.78, 6.19, 16.36], [1.79, 6.18, 16.97], [-3.57, 9.29, 16.96], [-0.9, 7.76, 16.96], [-0.9, 7.76, 18.86], [1.79, 6.19, 18.86], [-3.57, 9.3, 18.86], [-5.36, 9.3, 19.47], [-2.7, 7.74, 19.47], [-0.01, 6.21, 19.48], [5.35, 6.24, 13.81], [0.06, 9.29, 13.8], [2.66, 7.67, 13.81], [6.28, 7.74, 14.5], [3.59, 6.18, 14.51], [3.61, 9.26, 14.37], [3.59, 9.28, 16.33], [6.28, 7.74, 16.37], [3.58, 6.19, 16.37], [7.17, 6.18, 16.96], [1.81, 9.3, 16.96], [4.48, 7.75, 16.97], [4.48, 7.76, 18.86], [7.16, 6.19, 18.86], [1.8, 9.3, 18.86], [0.02, 9.3, 19.47], [2.68, 7.74, 19.48], [5.37, 6.21, 19.47], [2.25, 3.88, 0.66], [3.57, 1.57, 0.66], [0.89, 1.56, 0.6], [-0.46, 3.87, 0.66], [3.57, 3.11, 2.86], [4.92, 0.79, 2.83], [2.23, 0.78, 2.83], [0.88, 3.11, 2.82], [-0.46, 2.34, 5.03], [-1.8, 4.67, 5.03], [0.88, 4.67, 5.03], [2.22, 2.34, 5.03], [0.88, 1.57, 7.23], [-0.47, 3.91, 7.21], [2.22, 3.89, 7.22], [3.57, 1.57, 7.24], [2.24, 0.79, 9.42], [0.84, 3.15, 9.39], [3.56, 3.15, 9.39], [4.88, 0.79, 9.45], [-0.51, 2.4, 11.56], [-1.82, 4.68, 11.57], [-0.44, 8.53, 0.66], [0.88, 6.22, 0.66], [-1.8, 6.21, 0.6], [-3.15, 8.53, 0.66], [0.88, 7.76, 2.86], [2.23, 5.44, 2.83], [-0.46, 5.44, 2.83], [-1.8, 7.76, 2.83], [-3.15, 6.99, 5.04], [-4.49, 9.33, 5.03], [-1.81, 9.32, 5.03], [-0.47, 7.0, 5.03], [-1.81, 6.23, 7.24], [-3.15, 8.57, 7.22], [-0.47, 8.55, 7.22], [0.88, 6.22, 7.22], [-0.44, 5.45, 9.42], [-1.82, 7.79, 9.41], [0.87, 7.76, 9.38], [2.2, 5.43, 9.43], [-1.82, 9.34, 11.76], [-0.43, 6.95, 11.57], [-3.11, 7.03, 11.58], [-4.53, 9.39, 11.57], [4.93, 8.53, 0.66], [6.26, 6.22, 0.66], [3.58, 6.21, 0.6], [2.22, 8.53, 0.66], [6.26, 7.77, 2.86], [7.6, 5.44, 2.83], [4.91, 5.44, 2.83], [3.57, 7.76, 2.83], [2.22, 7.0, 5.03], [0.88, 9.33, 5.03], [3.57, 9.32, 5.03], [4.91, 7.0, 5.04], [3.57, 6.23, 7.24], [2.22, 8.56, 7.22], [4.9, 8.55, 7.23], [6.27, 6.23, 7.22], [4.93, 5.47, 9.41], [3.55, 7.8, 9.43], [6.25, 7.8, 9.38], [7.6, 5.45, 9.43], [3.55, 9.37, 11.91], [4.91, 7.0, 11.6], [2.21, 7.02, 11.57], [0.83, 9.3, 11.57], [2.15, 2.47, 11.66]], "top_of_the_easiest_route_A": [[2.69, 1.55, 21.38], [2.68, 4.65, 21.38], [-0.0, 3.11, 21.38], [3.58, 3.1, 22.02], [0.89, 1.55, 22.0], [0.89, 4.65, 21.87], [0.0, 6.2, 21.38], [-0.01, 9.3, 21.38], [-2.69, 7.76, 21.38], [0.89, 7.76, 22.02], [-1.8, 6.2, 22.0], [-1.8, 9.31, 21.87], [5.37, 6.2, 21.38], [5.37, 9.3, 21.38], [2.68, 7.76, 21.38], [6.27, 7.76, 22.02], [3.58, 6.2, 22.0], [3.58, 9.31, 21.87], [0.89, 4.65, 23.93], [2.23, 2.31, 23.86], [-0.44, 2.33, 23.86], [0.88, 0.01, 23.86], [-1.8, 9.31, 23.93], [-0.46, 6.97, 23.86], [-3.12, 6.98, 23.86], [-1.8, 4.66, 23.86], [3.58, 9.31, 23.93], [4.92, 6.97, 23.86], [2.25, 6.98, 23.86], [3.57, 4.66, 23.86], [2.72, 1.59, 13.94], [-2.57, 4.68, 13.85], [-0.0, 3.07, 13.79], [3.61, 3.14, 14.5], [0.93, 1.57, 14.49], [0.92, 4.67, 14.34], [0.91, 4.67, 16.3], [3.6, 3.13, 16.37], [0.91, 1.56, 16.37], [4.5, 1.57, 16.98], [-0.86, 4.67, 16.97], [1.8, 3.13, 16.96], [1.8, 3.12, 18.86], [4.49, 1.56, 18.87], [-0.88, 4.66, 18.86], [-2.66, 4.66, 19.48], [0.0, 3.1, 19.47], [2.69, 1.57, 19.47], [-0.0, 6.27, 13.77], [-5.3, 9.34, 13.78], [-2.68, 7.73, 13.79], [0.94, 7.78, 14.44], [-1.75, 6.24, 14.51], [-1.76, 9.33, 14.36], [-1.77, 9.32, 16.31], [0.92, 7.77, 16.34], [-1.76, 6.23, 16.37], [1.8, 6.21, 16.95], [-3.55, 9.33, 16.96], [-0.87, 7.79, 16.96], [-0.88, 7.78, 18.86], [1.8, 6.21, 18.85], [-3.56, 9.32, 18.86], [-5.35, 9.32, 19.47], [-2.68, 7.76, 19.47], [0.0, 6.23, 19.47], [5.39, 6.27, 13.8], [0.08, 9.34, 13.75], [2.73, 7.79, 13.85], [6.31, 7.77, 14.52], [3.6, 6.24, 14.46], [3.66, 9.35, 14.47], [3.62, 9.33, 16.37], [6.3, 7.77, 16.38], [3.6, 6.23, 16.35], [7.18, 6.21, 16.97], [1.82, 9.32, 16.97], [4.5, 7.78, 16.98], [4.49, 7.77, 18.87], [7.17, 6.2, 18.86], [1.81, 9.32, 18.86], [0.02, 9.32, 19.48], [2.69, 7.75, 19.47], [5.38, 6.22, 19.48], [2.24, 3.86, 0.66], [3.56, 1.56, 0.66], [0.88, 1.54, 0.59], [-0.48, 3.86, 0.66], [3.55, 3.09, 2.86], [4.89, 0.76, 2.82], [2.21, 0.76, 2.82], [0.87, 3.08, 2.82], [-0.49, 2.3, 5.03], [-1.83, 4.63, 5.03], [0.86, 4.63, 5.02], [2.2, 2.3, 5.03], [0.85, 1.5, 7.25], [-0.51, 3.86, 7.21], [2.18, 3.84, 7.22], [3.54, 1.5, 7.24], [2.24, 0.63, 9.4], [0.82, 3.07, 9.39], [3.52, 3.07, 9.36], [4.81, 0.67, 9.46], [0.86, 4.71, 11.72], [-0.48, 2.33, 11.59], [-1.85, 4.63, 11.57], [-0.45, 8.52, 0.66], [0.87, 6.21, 0.66], [-1.81, 6.2, 0.6], [-3.16, 8.51, 0.66], [0.86, 7.74, 2.85], [2.21, 5.41, 2.82], [-0.49, 5.41, 2.83], [-1.82, 7.74, 2.82], [-3.18, 6.95, 5.03], [-4.52, 9.29, 5.03], [-1.84, 9.29, 5.03], [-0.5, 6.96, 5.03], [-1.85, 6.17, 7.24], [-3.2, 8.52, 7.21], [-0.52, 8.52, 7.19], [0.85, 6.16, 7.19], [-0.51, 5.38, 9.42], [-1.9, 7.75, 9.4], [0.72, 7.69, 9.29], [2.16, 5.37, 9.38], [-1.77, 9.31, 11.74], [-0.5, 6.94, 11.56], [-3.12, 7.01, 11.59], [-4.56, 9.4, 11.54], [4.92, 8.52, 0.66], [6.25, 6.21, 0.66], [3.56, 6.2, 0.59], [2.21, 8.51, 0.66], [6.24, 7.74, 2.85], [7.59, 5.41, 2.83], [4.89, 5.42, 2.82], [3.55, 7.74, 2.82], [2.2, 6.96, 5.03], [0.86, 9.29, 5.02], [3.54, 9.28, 5.03], [4.88, 6.96, 5.02], [3.53, 6.2, 7.24], [2.21, 8.48, 7.22], [4.85, 8.48, 7.24], [6.22, 6.18, 7.22], [4.85, 5.45, 9.41], [2.82, 7.53, 10.57], [6.2, 7.74, 9.36], [7.54, 5.38, 9.43], [3.56, 9.31, 12.22], [4.98, 6.95, 11.61], [0.89, 9.17, 11.53], [2.22, 2.31, 11.62]]}, "run_times": ["search for forms and paths on the learned potential PET-MAD, 32 runs (107 to 156 atoms): 2 to 3,714 s each on 8 vCPUs (AMD EPYC, Intel Xeon).", "search for forms and paths on the learned potential PET-MAD, 3 runs (155 to 157 atoms): 29 to 5,538 s each on 16 vCPUs (AMD EPYC, Intel Xeon).", "force constants on the learned potential PET-MAD, from which DFT's optimiser starts, 25 runs (155 to 156 atoms): 46 to 238 s each on 8 vCPUs (AMD EPYC, Intel Xeon).", "r²SCAN relaxations of forms, paths and saddles in the DFT code, 33 runs (155 to 156 atoms): 10 to 126 s each on one H100.", "r²SCAN single point, with a search for lower electronic states, in the DFT code, 25 runs (107 to 156 atoms): 34 to 68 s each on one H100.", "PBEsol stresses of the perfect crystal, for its lattice, in the DFT code (1 atoms): 6 s on 16 vCPUs (AMD EPYC).", "PBEsol single point, with a search for lower electronic states, in the DFT code, 14 runs (108 to 156 atoms): 24 to 36 s each on one H100.", "RPBE stresses of the perfect crystal, for its lattice, in the DFT code (1 atoms): 5 s on 16 vCPUs (AMD EPYC).", "RPBE single point, with a search for lower electronic states, in the DFT code, 14 runs (108 to 156 atoms): 21 to 38 s each on one H100.", "r²SCAN single point, with a search for lower electronic states, in the DFT code, 2 runs (108 to 156 atoms): 39 to 46 s each on one H200.", "PBEsol single point, with a search for lower electronic states, in the DFT code, 2 runs (108 to 156 atoms): 25 to 31 s each on one H200.", "RPBE single point, with a search for lower electronic states, in the DFT code, 2 runs (108 to 156 atoms): 25 to 37 s each on one H200.", "r²SCAN relaxations of forms, paths and saddles in the DFT code, 6 runs (107 to 108 atoms): 252 to 604 s each on 8 vCPUs (AMD EPYC 9755, Intel Xeon 6975P-C).", "PBEsol single point, with a search for lower electronic states, in the DFT code, 2 runs (107 atoms): 336 to 471 s each on 8 vCPUs (AMD EPYC 9755).", "RPBE single point, with a search for lower electronic states, in the DFT code, 2 runs (107 atoms): 472 to 477 s each on 8 vCPUs (AMD EPYC 9755)."]}